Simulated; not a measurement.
{"formula": "YIr3Zn2", "space_group": "P6/mmm", "property": "optical response and colour of a metal", "method": {"name": "r²SCAN", "program": "dft", "known_error": "In our tests on 21 metals, its reflectance near 633 nm missed the measured one by 4 percentage points in the median, but by 19 to 28 in copper, TiN and AuAl₂, and in an earlier test by 38 in VN."}, "notes": ["The spectrum is that of independent particles, without local fields or spin–orbit coupling. The free electrons' damping isn't calculated, but taken as 0.1 eV. The transitions between bands are smeared by 0.1 eV, and their lifetimes, which would smooth peaks and dips, are left out.", "A reflectance is a flat surface's at normal incidence, and the colour is that of its mirror reflection in daylight. They and ε are means over polarisations. The film is free-standing and has that mean ε, and the sunlight is AM1.5G. The sphere is far smaller than the wavelength, and a value for a range is a mean over photon energy.", "The lowest plasmon is taken as the first energy at which ε₁ rises through zero with an ε₂ under 2, or under 5 if that zero is sharp. The strongest peak of energy loss can lie far higher. Over 8 eV ε₁ often grazes zero, so the plasmon can be many eV wide, and another zero could have counted. Its energy hasn't been tested against measurement."], "values": {"unscreened_plasma_energy_of_free_electrons_eV": 4.6, "least_unscreened_plasma_energy_over_polarisations_eV": 3.77, "polarisation_of_plasmon_and_onset": "along c", "lowest_plasmon_eV": 14.14, "interband_onset_eV": null, "reflectance_percent": {"450 nm": 56, "550 nm": 64, "633 nm": 68, "650 nm": 69}, "permittivity_at_633_nm": {"ε1": -12, "ε2": 20}, "interband_ε2": {"0.5 eV": 66, "0.75 eV": 49, "1 eV": 46, "1.25 eV": 48, "1.5 eV": 43, "2 eV": 19, "3 eV": 9.7, "5 eV": 6.1}, "plasmonic_quality_−ε1/ε2_at_633_nm": 0.62, "colour_CIELAB": {"L*": 84, "a*": 0, "b*": 8, "C*": 8}, "sunlight_absorbed_by_an_opaque_piece_percent": 34, "daylight_through_a_10_nm_film_percent": 25, "width_of_hyperbolic_range_eV": 0.0, "absorption_of_a_small_sphere_in_water_um2_per_um3": {"400 to 700 nm": 20, "700 to 1350 nm": 3.2}, "mean_interband_ε2_from_800_to_2500_nm": 49}, "structure": {"cell": {"a": 5.391, "c": 3.999}, "sites": [["Y", "1a", 0, 0, 0], ["Ir", "3g", 0.5, 0, 0.5], ["Zn", "2c", "1/3", "2/3", 0]], "relaxed_in": "r²SCAN", "starting_structure": "a calculated one from the Alexandria database"}, "ground_state": {"method": "r²SCAN", "program": "dft", "energy_above_hull_meV_per_atom": 126, "magnetic_order": "none"}, "notes_on_the_results": {"notes": ["The free electrons' plasma energy is 4.60 eV (3.8 across c and 5.9 along c). The plasmon is given for light polarised along c, where the crystal conducts best. That polarisation's ε₁ first rises through zero at 7.94 eV, but with an ε₂ of 2.5 that is too damped to count as a plasmon. With such a loss a zero counts only if its width is under a fifth of its energy, and this one's width is 2.73 eV. The lowest zero that is sharp, or has little loss, is the plasmon at 14.14 eV.", "Up to 8 eV, the mean ε₂ of the transitions between bands has a local peak of 5.4 at 7.3 eV. For light polarised along c, the ε₂ of the transitions between bands is already over 1 at 0.3 eV, the lowest energy that is looked at, so no onset is given. A clear window, in which it stays under 1 just above the plasmon, is looked for only where the plasmon lies under 5 eV.", "Between 0.5 and 5 eV, a small sphere of it in water absorbs with its most prominent peak at 4.72 eV, where its cross-section for each volume is 76 μm² per μm³ and ε is −2.9 + 4.3i for the polarisation that absorbs most. The sphere's plasmon needs ε₁ near −3.5 and a small ε₂.", "From 5.57 eV to 7.94 eV, ε₁ is negative for one polarisation and positive for another, and that is the widest of several such stretches. But to count as hyperbolic it has to be larger in size than ε₂ in both, and no such range is 0.05 eV wide. Within that stretch it comes nearest at 6.80 eV, where ε is 1.8 + 4.7i across c and −1.5 + 2.9i along c."]}, "run_times": {"this_property": ["r²SCAN single point with independent-particle optics (6 atoms, 704 k-points, 95 bands, k·p interpolation between the k-points): 1.9 min on 4 vCPUs (Intel Xeon)."]}}